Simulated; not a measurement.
{"formula": "Co2Pd", "space_group": "P-3m1", "property": "Bader charges", "method": {"name": "r²SCAN, with Bader's analysis of the density", "program": "our DFT code", "known_error": "In our tests on over 100 crystals, our DFT code's and VASP's mean charges of an element differed by 0.01 e in the median, and by about 0.3 e at most, in perchlorates, where our DFT code's match a calculation with all the electrons."}, "notes": ["A Bader charge is not an oxidation state: in a salt it's usually smaller, and in an alloy it also counts how the atoms share the space.", "Our own script averages the atoms' charges, and gives any maximum of the density on a bond between two like atoms of a non-metal or metalloid to those atoms.", "Electrons between the atoms, as in an electride, count as an atom's unless the density has a maximum there.", "The remaining notes are on the crystal's structure and ground state.", "r²SCAN puts the magnetic metals Cr, Fe and Co too low in energy beside many of their compounds, so one that has been made can seem unstable, most of all where that element is among its competing phases.", "r²SCAN can give a metal moments that are too large, or that the real one lacks, and can choose the wrong order."], "caution": "The crystal's structure or ground state is in some doubt; see the notes after the results.", "structure": {"cell": {"a": 2.613, "c": 6.252}, "sites": [["Co", "2d", "1/3", "2/3", 0.3495], ["Pd", "1a", 0, 0, 0]], "relaxed_in": "r²SCAN", "starting_structure": "a calculated one from the Materials Project"}, "values": {"mean_charges_e": {"Co": 0.14, "Pd": -0.28}, "mean_basin_volumes_Å3": {"Co": 11.2, "Pd": 14.4}}, "ground_state": {"method": "r²SCAN", "program": "our DFT code", "energy_above_hull_meV_per_atom": 107, "magnetic_order": "ferromagnetic"}, "notes_on_the_results": {"notes": ["The remaining notes are on the crystal's structure and ground state.", "Another structure of this formula, one from Alexandria in space group I4/mmm, lies 42 meV per atom below the crystal."]}, "run_times": {"this_property": ["Our DFT code, r²SCAN single point with Bader charges (3 atoms, 6,561 k-points, spin-polarised): 81 s on 4 vCPUs (AMD EPYC)."]}}